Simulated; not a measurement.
{"formula": "ZrFe2", "space_group": "Fd-3m", "property": "magnetic ground state among collinear orders", "method": {"name": "r²SCAN", "program": "dft", "known_error": "On metals of V to Ni other than oxides and halides in our tests, it told rightly whether a magnet has a net moment or is an antiferromagnet in 82 of 96, made strong magnets' net moments 14% too large on average, and gave moments to 13 of 22 that have no magnetic order."}, "notes": ["The moments are spins alone, and a site's is that within a sphere whose radius is about 0.4 of its atom's shortest bond.", "The polarisation is averaged over about 0.1 eV.", "Moments that are too large can reverse the polarisation's sign, as they do in iron.", "In our tests r²SCAN made most magnetic metals' net moments too large, a few by over half. A weak moment can be several times too large, and even a large one may not be real."], "caution": "Some of these results are doubtful; see the notes after them.", "structure": {"origin_choice": 2, "cell": {"a": 7.1}, "sites": [["Zr", "8a", 0.125, 0.125, 0.125], ["Fe", "16d", 0.5, 0.5, 0.5]], "relaxed_in": "r²SCAN", "starting_structure": "a measured one from the Crystallography Open Database"}, "values": {"magnetic_order": "ferrimagnetic", "kind_of_order_is_decided_in_this_method": true, "net_moment_μB_per_formula_unit": 3.56, "magnetisation_T": 0.93, "site_moments_μB": {"Zr": -0.72, "Fe": 2.51}, "spin_polarisation_at_fermi_level_percent": 11, "list_of_orders": [{"order": "parallel spins on Fe with Zr opposed", "energy_meV_per_magnetic_atom": 0}, {"order": "spins opposed in 1/4 of the Fe–Fe pairs at 2.51 Å and half at 4.35 Å", "energy_meV_per_magnetic_atom": 155}, {"order": "spins opposed in 1/3 of the Fe–Fe pairs at 2.51 Å and 2/3 at 4.35 Å", "energy_meV_per_magnetic_atom": 243}, {"order": "spins opposed in 2/3 of the Fe–Fe pairs at 2.51 Å and 1/3 at 4.35 Å", "energy_meV_per_magnetic_atom": 393}]}, "measured": ["The measured magnetic order is ferromagnetic, by magnetic and Mössbauer measurements (Muraoka et al., Journal of Physics F: Metal Physics, 1979).", "The measured net moment is 3.46 μB per formula unit, at 4.2 K, from the saturation magnetisation, on a single crystal (Warren et al., Journal of Physics: Condensed Matter, 1992).", "Another published value of the net moment is 3.14 μB per formula unit, at 4.2 K (quoted by Zhang and Zhang, arXiv:1503.06017, 2015).", "The measured ordered moment of its Fe atoms is 2.11 μB, leaving out a diffuse negative magnetisation, at 4.2 K, by polarised neutron diffraction, on a single crystal (Warren et al., Journal of Physics: Condensed Matter, 1992).", "The measured ordered moment of its Zr atoms is 0.32 μB, opposite to the moments of iron, at 4.2 K, by polarised neutron diffraction, on a single crystal (Warren et al., Journal of Physics: Condensed Matter, 1992).", "A real order can be non-collinear, or repeat over a longer distance than any of the few arrangements that are calculated.", "A measured moment includes the orbital part, which a calculation without spin–orbit coupling leaves out.", "An ordered moment that is measured by neutrons includes the orbital part, and in an antiferromagnet is lowered by zero-point fluctuations of the spins, while a calculated one is the spin within a sphere.", "Measured: saturation moment per atom 1.07 μB (C15, 4.2 K).", "Measured: saturation moment per atom 1.047 μB (4.2 K, saturation magnetization).", "Measured: saturation moment per atom 1.153 μB (single crystal, 4.2 K, saturation magnetization)."], "ground_state": {"method": "r²SCAN", "program": "dft", "energy_above_hull_meV_per_atom": 0}, "notes_on_the_results": {"notes": ["By their coarse meshes of k-points, the list's energies can be several meV off.", "This is the lowest state found from seven collinear starts. The list's distances and energies, per Fe, are from rougher runs with fewer k-points, on the structure relaxed from parallel spins. With the two compared states relaxed and with the full k-points, the best other state whose large spins aren't parallel lies 151 meV per Fe higher. The list leaves out further states, from +397 up."]}}